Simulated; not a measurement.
{"formula": "YTiP", "space_group": "P4/nmm", "property": "a calculation that gave no result", "of": {"calculation": "magnetocrystalline anisotropy", "settings": {"functional": "r2SCAN", "self-consistent": false}}, "method": {"name": "magnetocrystalline anisotropy, for the crystal as relaxed in r²SCAN", "program": "dft"}, "notes": ["The remaining notes are on the crystal's structure and ground state.", "r²SCAN can give a metal moments that are too large, or that the real one lacks, and can choose the wrong order."], "structure": {"origin_choice": 2, "cell": {"a": 3.87, "c": 7.587}, "sites": [["Y", "2c", 0.25, 0.25, 0.3528], ["Ti", "2a", 0.75, 0.25, 0], ["P", "2c", 0.25, 0.25, 0.768]], "relaxed_in": "r²SCAN", "starting_structure": "a calculated one from the Open Quantum Materials Database"}, "ground_state": {"method": "r²SCAN", "program": "dft", "energy_above_hull_meV_per_atom": 20, "magnetic_order": "ferromagnetic"}, "notes_on_the_results": {"notes": ["The anisotropy is not settled, since the spins' response to spin–orbit coupling could not be solved."]}, "run_times": {"this_calculation": ["r²SCAN single point with force-theorem magnetic anisotropy, stopped by an error (6 atoms, 432 k-points, spin-polarised): 16 s on 16 vCPUs (AMD EPYC)."]}}